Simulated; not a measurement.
{"formula": "VRhPt2", "space_group": "Amm2", "property": "magnetocrystalline anisotropy and orbital moments", "method": {"name": "r²SCAN with spin–orbit coupling, in the projected form, by second variation, summed by tetrahedra, without the spins' canting", "program": "dft", "known_error": "On 20 ferromagnetic metals in our tests, given their measured structures and orders, it had the measured easy direction for 16 and the anisotropy constant within a factor of two for 10, but another order can reverse its sign. r²SCAN has no unique form for spins that can tilt. On 60 random magnets with small cells, in the DFT code but with smearing, older PAW data and coarser k-meshes, the spin–orbit part in its multicollinear form, which we trust less, differed from the projected form's by a median of 21%, and had the other sign for 6."}, "notes": ["With so heavy an element, second variation can be a third off a self-consistent result.", "The anisotropy is for 0 K, and includes the dipolar energy. We haven't tested the orbital moments against measurements.", "An element's sites are numbered as they come in the structure.", "The remaining notes are on the crystal's structure and ground state.", "r²SCAN can give a metal moments that are too large, or that the real one lacks, and can choose the wrong order."], "values": {"anisotropy_constant_MJ_per_m3": 2.11, "anisotropy_energy_meV_per_magnetic_atom": 0.75, "easy_axis": "a", "hard_axis": "b", "direction_is_clear_of_the_k_point_error": true, "orbital_moments_μB": {"spins along a": {"V1": -0.003, "V2": 0.025, "Rh": 0.026, "Pt1": 0.046, "Pt2": 0.048, "Pt3": 0.046}, "spins along c": {"V1": 0.041, "V2": 0.002, "Rh": 0.017, "Pt1": 0.044, "Pt2": 0.053, "Pt3": 0.042}}}, "structure": {"cell": {"a": 4.389, "b": 5.497, "c": 9.47}, "sites": [["V", "2a", 0, 0, 0], ["V", "2b", 0.5, 0, 0.3302], ["Rh", "4d", 0, 0.2478, 0.251], ["Pt", "2a", 0, 0, 0.4962], ["Pt", "2b", 0.5, 0, 0.8325], ["Pt", "4e", 0.5, 0.2459, 0.0825]], "relaxed_in": "r²SCAN", "starting_structure": "a calculated one from the Open Quantum Materials Database"}, "ground_state": {"method": "r²SCAN", "program": "dft", "energy_above_hull_meV_per_atom": 18, "magnetic_order": "ferrimagnetic"}, "notes_on_the_results": {"notes": ["Spin–orbit coupling is added to the collinear state by second variation. In r²SCAN the spin moments within atomic spheres are V1 0.94, V2 0.85, Rh −0.46, Pt1 −0.16, Pt2 −0.17, Pt3 −0.15 μB. The magnetic atoms are taken to be those of V1 and V2.", "The easiest direction is a. Spins along c cost 0.75 meV per magnetic atom more, and along b, the hardest, 0.79. The barrier between the first two is K = 2.11 MJ/m³, to within about 0.17 from the k-points and how they are summed.", "In meV per magnetic atom, the energy along c less that along a is made of +0.76 from spin–orbit coupling in second variation with smearing, −0.01 from removing the smearing and +0.00 from the dipolar fields between the atoms (without a sample's shape). Half the change in each element's spin–orbit energy is V +0.04, Rh −0.25, Pt +0.98. That splits what two elements cause together equally between them, and would add up to the first part if second order were exact.", "Orbital moments are means over a site's atoms, projected on orthogonalised (Löwdin) atomic orbitals, in second variation, and positive where parallel to the atom's spin.", "The dipolar part is summed over the spin density of the run without spin–orbit coupling. It leaves out each atom's field on itself, taking an atom to be all the points that lie nearest to it.", "In its projected form, r²SCAN sees the spin density only along the direction that is being tested, so a tilt of the spins away from that direction has no exchange field. Symmetry lets the spins cant when they lie along some of these directions. The projected form leaves out the energy of that canting, which can exceed the whole anisotropy, and reverse its sign.", "The finest k-mesh has 11,907 points. The directions' energies are summed on it by tetrahedra, which have no smearing but converge more slowly with the k-mesh. The density, the spin and orbital moments and the elements' shares have a Gaussian smearing of 0.1 eV. The PAW data and the cutoff, of 627 eV, are the defaults of the DFT code."]}, "run_times": {"this_property": ["r²SCAN single point (8 atoms, 441 k-points, spin-polarised): 28 s on 8 vCPUs (Intel Xeon).", "NumPy and SciPy, dipolar sum over the spin density: 3 s on 8 vCPUs (Intel Xeon).", "r²SCAN single point with force-theorem magnetic anisotropy, continued from the converged state, 2 runs (8 atoms, 441 k-points, spin-polarised): 4.4 min (3,528-point k-mesh for the non-self-consistent bands) and 10 min (11,907-point k-mesh for the non-self-consistent bands) on 8 vCPUs (Intel Xeon).", "Together these used 2.0 vCPU-hours."]}}